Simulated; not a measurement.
{"material": "amorphous Sb₂₃As₁₉Se₅₈", "family": "selector and phase-change alloys", "design": {"base": "Se", "second": "As", "second_percent": 19, "third": "Sb", "third_percent": 23, "fourth": null, "fourth_percent": 0}, "nominal_atomic_percent": {"As": 19.0, "Sb": 23.0, "Se": 58.0}, "method": "A learned potential (a NEP) cooled 6 melts of about 100 atoms (starting temperature 1200 K) at 0.7 K/ps, under 0.3 GPa, and another, PET-MAD, annealed them. r²SCAN+rVV10 then relaxed each glass's atoms and volume at 0 K. The melts were cooled under a load, which was chosen to bring six trial glasses near their measured densities. So fast a quench leaves more disorder than a real glass has, and the composition may really crystallise or unmix. VASP then calculated the cells in r²SCAN+rVV10 at one k-point, without spin. A cell counts as relaxed if no force is over 0.15 eV/Å. A learned potential proposes how the ions follow a strain or a field, and directions in which it slides are pinned. That can leave one cell's modulus a fifth too high. The moduli are Voigt's averages, an upper bound. Neighbours are counted within 0.4 Å of the sum of their covalent radii but not across four-membered rings, and their means are over the atoms. The mean bond length averages each kind of bond's median. The formation energy is from the elements' crystals and molecules, whose runs had their own cutoff and k-meshes, with no correction. The electrons' responses are plain r²SCAN's. The spectrum is of independent electrons on a finer mesh, with the empty bands raised by HSE06's shift. Tauc's line is fitted where α is 100,000 to 400,000 per cm. The index is at 1550 nm, from that spectrum alone. The index leaves out the defects' absorption, below the Tauc gap or under 0.25 eV in r²SCAN. A nearly gapless cell's index can be a fifth from the others'.", "check_against_measurements": {"summary": "Against measurements on chalcogenide films and glasses, this method's mean error, and its root-mean-square error in a change, were: density 3% low and 4% (32 cases, and 1 with no value); Young's modulus 14% low and 20% (32 cases); index 7% high and 11% (18 cases); dielectric constant κ 4% high and 24% (8 cases, and 2 with no value); Tauc gap 22% low and 29% (27 cases). Over amorphous materials of all sorts, they were 1% high and 2% for 50 bond lengths, and 1% high and 13% for 53 coordination numbers. Between like materials the Tauc gap did no better than predicting no change. There were too few cases to judge dielectric constant κ. No formation energy or thermal conductivity was compared.", "properties": {"density": {"bar": "met", "least_change_taken_as_resolved": "10%"}, "Young's modulus": {"bar": "missed, with an error in a change of 20%, against a bar of 13% and 44% for predicting no change", "least_change_taken_as_resolved": "22%"}, "refractive index": {"bar": "missed, with an error in a change of 11%, against a bar of 3.5% and 22% for predicting no change", "least_change_taken_as_resolved": "13%"}, "mean bond length": {"bar": "missed, with an error in a change of 2.7% among films, against a bar of 2% and 22% for predicting no change", "least_change_taken_as_resolved": "4%"}, "mean coordination number": {"bar": "missed, with an error in a change of 13% (15% among films), against a bar of 10% and 69% for predicting no change", "least_change_taken_as_resolved": "17%"}}, "failed": {"Tauc gap, between like materials": "an error in a change of 29%, against a bar of 9% and 24% for predicting no change"}}, "remarks": ["Tauc's line is fitted to the cells' mean r²SCAN spectrum of independent electrons, raised by that much, where α is 100,000 to 400,000 cm⁻¹."], "caution": "Some of these results are doubtful; see the notes after them.", "density_g_per_cm3": {"mean": 4.829, "standard_error": 0.025, "cells": 6}, "youngs_modulus_gpa": {"mean": 16.344, "standard_error": 0.739, "cells": 6}, "refractive_index": {"mean": 3.089, "standard_error": 0.021, "cells": 4}, "static_dielectric_constant": {"mean": 18.689, "standard_error": 0.192, "cells": 4}, "tauc_gap_ev": {"mean": 1.435, "standard_error": 0.021, "cells": 4}, "mean_coordination": {"mean": 2.497, "standard_error": 0.011, "cells": 6}, "mean_bond_length_angstrom": {"mean": 2.555, "standard_error": 0.003, "cells": 6}, "formation_energy_ev_per_atom": {"mean": -0.112, "standard_error": 0.004, "cells": 6}, "reuss_lower_bound_on_youngs_modulus_gpa": 14.82, "neighbours": {"As": {"As": {"number": 0.614, "median_distance_angstrom": 2.515}, "Sb": {"number": 0.044, "median_distance_angstrom": 2.756}, "Se": {"number": 2.377, "median_distance_angstrom": 2.423}}, "Sb": {"As": {"number": 0.036, "median_distance_angstrom": 2.756}, "Se": {"number": 3.152, "median_distance_angstrom": 2.639}}, "Se": {"As": {"number": 0.779, "median_distance_angstrom": 2.423}, "Sb": {"number": 1.25, "median_distance_angstrom": 2.639}}}, "spectrum": {"note": "Near and below the gap it includes the defect states that so fast a quench leaves.", "photon_energy_ev": [0.4, 0.9, 1.4, 1.9, 2.4, 2.9, 3.4, 3.9, 4.4], "epsilon_2": [0.0, 0.713, 0.544, 2.349, 6.617, 10.069, 11.706, 12.157, 11.556]}, "notes_on_the_results": {"remarks": ["Cell 2's response to a field is kept, but is doubtful. Its gap in r²SCAN is under 0.25 eV on the spectrum's finer mesh, and defect levels often inflate such a cell's ε∞, which here is 10.3.", "Where a cell's gap on that mesh is over 0.25 eV, ε∞ is 8.9, 9.1, 8.6.", "HSE06's highest filled and lowest empty levels at Γ, which may be a defect's, lie 1.54, 0.65, 0.90, 1.52 eV apart in the cells. It puts the six levels on each side of the gap 0.42 eV further apart, on average, than r²SCAN does.", "The cells' own indices are 3.080, 3.145, 3.084, 3.045, and those cells' mean density is 4.808 g/cm³."]}, "run_times": ["melt and quench on a learned NEP in LAMMPS, and an anneal on PET-MAD-S 1.6, 6 runs (100 atoms): 884 to 912 s each on 4 vCPUs (AMD EPYC).", "r²SCAN+rVV10 relaxation in VASP, 6 runs (100 atoms): 1,022 to 2,267 s each on 16 vCPUs (AMD EPYC).", "r²SCAN response to a field in VASP, 4 runs (100 atoms): 1,176 to 3,680 s each on 16 vCPUs (AMD EPYC, Intel Xeon).", "r²SCAN+rVV10 force constants in VASP, 4 runs (100 atoms): 623 to 1,329 s each on 16 vCPUs (AMD EPYC).", "r²SCAN+rVV10 elastic constants in VASP, 6 runs (100 atoms): 694 to 1,442 s each on 16 vCPUs (AMD EPYC, Intel Xeon).", "HSE06 levels in VASP, 4 runs (100 atoms): 158 to 486 s each on 16 vCPUs (AMD EPYC, Intel Xeon).", "r²SCAN optical spectrum in VASP, 4 runs (100 atoms): 466 to 1,043 s each on 16 vCPUs (AMD EPYC, Intel Xeon)."]}